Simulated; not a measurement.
{"formula": "Tl2MoSCl5", "space_group": "I4mm", "property": "refractive index and optical absorption", "method": {"name": "r²SCAN+U+rVV10 by independent particles, moved to HSE06's gap, without excitons, local fields, phonons or spin–orbit coupling", "program": "dft", "known_error": "We have no test on magnets, and in our tests on 54 other crystals with direct gaps over 1.2 eV, it missed the refractive index measured below the gap by 3% on average."}, "notes": ["In a magnet one shift for all transitions is crude, and those within an ion's own shell, which colour many such crystals, are missing. With Tl, spin–orbit coupling could lower the edge by anything from almost nothing to about 1.2 eV, and no value from this spectrum is corrected for that. If p, d or f levels of Tl form a band edge, spin–orbit coupling mixes them, which can brighten a weak or forbidden transition, though not one that parity forbids, and can shrink the spread between polarisations.", "Spin–orbit coupling, which is left out, may change the gap and this spectrum.", "The onsets share the error of HSE06's gap. In our one test on a magnet of a 4d or 5d metal HSE06's gap was about 2 eV wider than the measured one, and in 44 magnetic insulators of 3d metals it missed by 0.7 eV on average.", "The remaining notes are on the crystal's structure and ground state.", "r²SCAN+U+rVV10 can choose the wrong magnetic order, or give one to a crystal that really has none."], "caution": "Some of these results are doubtful; see the notes after them.", "values": {"refractive_index_at_long_wavelengths": 2.32, "electronic_permittivity": 5.4, "refractive_index_at_589_nm": 2.64, "refractive_index_at_589_nm_by_polarisation": {"across c": 2.41, "along c": 3.06}, "birefringence_at_long_wavelengths": 0.337, "birefringence_at_589_nm": 0.664, "abbe_number": null, "onset_of_direct_absorption_at_1_per_μm_eV": 2.22, "onset_above_band_gap_eV": 0.38, "onset_of_direct_absorption_at_10_per_μm_eV": 2.54, "direct_absorption_at_589_nm_per_μm": 0, "efficiency_of_an_ideal_solar_cell_0.5_μm_thick_by_direct_absorption_percent": 15.0}, "structure": {"cell": {"a": 7.018, "c": 9.336}, "sites": [["Tl", "4b", 0, 0.5, 0], ["Mo", "2a", 0, 0, 0.2267], ["S", "2a", 0, 0, -0.0033], ["Cl", "2a", 0, 0, 0.4936], ["Cl", "8c", 0.2424, 0.2424, 0.2516]], "relaxed_in": "r²SCAN+U+rVV10 (U = 2.7 eV on Mo)", "starting_structure": "a calculated one from the Alexandria database"}, "ground_state": {"method": "r²SCAN+U+rVV10", "program": "dft", "energy_above_hull_meV_per_atom": 114, "magnetic_order": "antiferromagnetic"}, "notes_on_the_results": {"notes": ["Every transition is moved up by 0.59 eV, which makes the least direct gap 2.11 eV, as in HSE06. The band gap in HSE06 is 1.84 eV, and without phonons nothing is absorbed between the two.", "The transition across r²SCAN+U+rVV10's least direct gap is weak: its Kane energy 2|p|²/m is 0.02 eV, as a mean over polarisations (0.02 across c and 0.00 along c). The first transition at that point whose mean Kane energy is 1 eV or more lies 2.74 eV higher.", "Some polarisation reaches 1 per μm at 2.19 eV, and at 2.28 eV all of them do, a spread of 0.08 eV. By axis, it is first reached at 2.27 eV across c and 2.19 eV along c.", "Up to 9 eV, the mean ε₂, smoothed by 0.1 eV, has peaks of 4.4 at 3.0 eV, 3.2 at 4.1 eV and 7.9 at 6.3 eV.", "The mean index rises by 0.5885 from 656 to 486 nm, for an Abbe number of 2.8, which doesn't count, since the crystal absorbs at or near those wavelengths.", "Sunlight (AM1.5G) offers 18.6 mA/cm² above the band gap of 1.84 eV, of which a film 500 nm thick on a mirror, with no reflection at its front, absorbs 10.7 by direct transitions. With only the radiative loss of a perfect absorber with that gap, a film's efficiency would be 15.0%.", "The order of its spins splits polarisations that the given structure makes alike, so the spread of the onsets is unsure, and the birefringence may owe something to that order.", "The remaining notes are on the crystal's structure and ground state.", "The gap in r²SCAN+U+rVV10 may be too narrow, but a U on Mo or W can also open a gap in a crystal that is really a metal."]}, "run_times": {"this_property": ["HSE06 single point with band energies (18 atoms, 3×3×3 k-mesh, bands at 7 k-points, spin-polarised): 1.7 min on 16 vCPUs (Intel Xeon).", "r²SCAN+U+rVV10 single point with independent-particle optics (18 atoms, 96 k-points, 24-point k-mesh for the optics, 175 bands, k·p interpolation between the k-points, spin-polarised): 2.8 min on 16 vCPUs (Intel Xeon).", "r²SCAN+U+rVV10 single point with independent-particle optics (18 atoms, 96 k-points, 1 k-point for the optics, 42 empty bands, spin-polarised): 2.2 min on 16 vCPUs (Intel Xeon).", "Together these used 1.8 vCPU-hours."]}}